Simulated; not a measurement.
{"formula": "KLiThTe3", "space_group": "Cmcm", "property": "orbital make-up of the electronic states", "method": {"name": "r²SCAN+rVV10, with Löwdin's projections of the states", "program": "our DFT code", "known_error": "In our tests on 61 crystals, our DFT code and VASP agreed within 0.05 eV on a centre and 1 point on a share nine times in ten, but another choice of orbitals often changes a share by 10 to 60% of itself, and typically moves a centre by 0.1 eV, or by 0.3 for an early metal's d and 0.7 for a metal's p."}, "notes": ["Our DFT code projects the states on free atoms' orbitals, made orthogonal by Löwdin's method, and our own script averages over energy, so counts and shares are approximate.", "A shell's centre is the mean energy of the middle 80% of its filled states, over all its element's atoms, and its marks are the means around their 10% and 90% points. Its count includes its share of the bonds, so a formally empty shell has one too.", "Energies are from the valence-band top, and states are counted down to −12 eV, or −17 for K 3p, Th 6d, Te 5s and Te 5p. A shell may have gaps between its marks, so its centre is a mean and needn't be a level. Weight in a distant band can pull a mark far out, and the centre too.", "The shares of the highest filled and the lowest empty state are means over any states that are degenerate with them. Those within 0.3 eV can differ, since a flatter band nearby can outweigh that state.", "In reality the 5f states of Th are much changed by spin–orbit coupling and by correlation, which are left out, so their figures are only a rough guide.", "The rest of the states lies in shells that aren't named, such as most elements' outer s, or in no orbital, as between the atoms. Most metals' empty p shells aren't projected on, so their neighbours' counts and shares take in part of that weight.", "The d shell of Th is wide enough to take in part of the neighbours' states, so its weight in the filled states can be too high.", "The f shell of Th is empty in the free atom, so its count is mixed in from other states, and its weight in the filled states depends much on the projection.", "r²SCAN puts the empty f levels of Th too low, so their share of the lowest empty states can be too high.", "These states are calculated without spin–orbit coupling, which would split Te 5p, Th 5f and Th 6d.", "The remaining notes are on the crystal's structure and ground state.", "The gap in r²SCAN+rVV10 is typically 20 to 30% too narrow, by our tests.", "With spin–orbit coupling a gap in r²SCAN+rVV10 is usually too narrow, so it needn't be nearer the real one than the gap without."], "values": {"filled_shells": {"K 3p": {"electrons_per_atom": 6.0, "centre_eV": -13.46, "lower_mark_eV": -13.5, "upper_mark_eV": -13.4}, "Th 6d": {"electrons_per_atom": 2.4, "centre_eV": null, "lower_mark_eV": null, "upper_mark_eV": -0.9}, "Th 5f": {"electrons_per_atom": 0.6, "centre_eV": -0.72, "lower_mark_eV": -2.9, "upper_mark_eV": -0.2}, "Te 5s": {"electrons_per_atom": 1.7, "centre_eV": -9.73, "lower_mark_eV": -10.1, "upper_mark_eV": -8.9}, "Te 5p": {"electrons_per_atom": 4.7, "centre_eV": -1.31, "lower_mark_eV": -2.5, "upper_mark_eV": -0.3}}, "shares_within_0.3_eV_of_the_valence_band_top_percent": {"Te 5p": 85, "Th 5f": 10, "Th 6d": 2, "the rest": 2}, "shares_within_0.3_eV_of_the_conduction_band_bottom_percent": {"Th 6d": 73, "Te 5p": 8, "Th 5f": 6, "Te 5s": 1, "the rest": 12}, "shares_of_the_highest_filled_state_percent": {"Te 5p": 82, "Th 5f": 15, "Te 5s": 1, "the rest": 2}, "shares_of_the_lowest_empty_state_percent": {"Th 6d": 75, "Te 5p": 8, "Te 5s": 1, "the rest": 16}}, "structure": {"cell": {"a": 4.563, "b": 15.062, "c": 11.871}, "sites": [["K", "4c", 0, 0.2527, 0.25], ["Li", "4c", 0, 0.5338, 0.25], ["Th", "4a", 0, 0, 0], ["Te", "4c", 0, 0.9312, 0.25], ["Te", "8f", 0, 0.3647, 0.5579]], "relaxed_in": "r²SCAN+rVV10", "starting_structure": "a calculated one from the Open Quantum Materials Database"}, "ground_state": {"method": "r²SCAN+rVV10", "program": "our DFT code", "energy_above_hull_meV_per_atom": 0, "magnetic_order": "none"}, "notes_on_the_results": {"notes": ["Part of Th 6d lies far down, among the s bands, which pull its lower mark down to −8.7 eV, and can pull its centre too, which comes out at −2.38 eV, so neither is given as a value.", "The highest energy at which K 3p holds most of the states is −13.42 eV, and the next band begins 2.90 eV above that."]}, "run_times": {"this_property": ["Our DFT code, r²SCAN+rVV10 single point with density of states (12 atoms, 108 k-points, 845-point k-mesh for the density of states): 66 s on 16 vCPUs (Intel Xeon)."]}}